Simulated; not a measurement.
{"formula": "CrSi2", "space_group": "P6_222", "property": "surface energy and band edges", "of": {"face": "(1 0 -1 0)", "termination": "half a plane of Cr, with 2 Si at 0.63 Å beneath it as cut"}, "method": {"name": "r²SCAN on a slab, with HSE06 for the band edges that are marked so", "program": "dft", "known_error": "In our tests on ten faces, ionisation energies were on average 0.4 eV off in HSE06 and 0.8 in r²SCAN, and up to 1.1 and 1.7 too low (MgO), and seven faces' affinities 0.3 and 0.4 eV off on average, and up to 0.9 and 1.2; the surface energy is untested."}, "notes": ["The slab has no spin, so any moment that Cr would take up at the face is left out.", "The band edges given are the crystal's own.", "Broken Si–Si bonds may be left dangling, and a face that rebonds can have a far lower energy and other band edges.", "The surface stress is rough: in our test on one face of a metal, it went from 0.8 to 1.9 N/m with the mesh and the thickness.", "The cut leaves half of one plane on each side, and a face that ends in a whole plane can have very different values.", "The cut breaks 32.7 Cr–Si (2.45 to 2.52 Å), 25.4 Si–Si (2.45 to 2.52 Å) and 7.3 Cr–Cr (3.03 Å) bonds per nm², for the two new faces together.", "The slab is bare and stoichiometric. A learned potential (PET-OMat) chose its cut and starting positions, from which r²SCAN relaxed it, with its middle held. A reconstruction may have been missed.", "The remaining notes are on the crystal's structure and ground state.", "A real form can lie above another if it is made at high pressure or temperature. DFT can also misrank two forms, as r²SCAN puts rutile above anatase, and hcp Co above bcc.", "r²SCAN puts the magnetic metals Cr, Fe and Co too low in energy beside many of their compounds, so one that has been made can seem unstable, most of all where that element is among its competing phases.", "In an intermetallic compound, boride, carbide or silicide of a transition metal, the gap in r²SCAN can be too wide as well as too narrow."], "caution": "Some of these results are doubtful; see the notes after them.", "values": {"surface_energy_J_per_m2": 2.55, "ionisation_energy_eV": 4.04, "electron_affinity_eV": 3.47, "ionisation_energy_hse06_eV": 4.17, "electron_affinity_hse06_eV": 2.79, "work_function_eV": 4.1, "gap_at_face_eV": 0.0, "tensile_surface_stress_averaged_over_directions_N_per_m": 3.3, "outer_atoms_move_out_from_slab_middle_A": {"Cr": -0.21}}, "measured": ["Measured on CrSi2 (P6222): work function 3.78 eV.", "Measured on CrSi2 (P6222): work function 3.7 eV.", "Measured on CrSi2 (P6222): work function 3.9 eV (approximate mid-value of reported values)."], "structure": {"cell": {"a": 4.365, "c": 6.314}, "sites": [["Cr", "3c", 0.5, 0, 0], ["Si", "6i", 0.1661, 0.3322, 0]], "relaxed_in": "r²SCAN", "starting_structure": "a measured one from the Crystallography Open Database", "slab": {"atoms": 90, "thickness_A": 18.9, "surface_cell": {"a": 4.37, "b": 12.63, "gamma": 90.0}}}, "ground_state": {"method": "r²SCAN", "program": "dft", "energy_above_hull_meV_per_atom": 21, "magnetic_order": "none"}, "notes_on_the_results": {"notes": ["The face has states of its own at the Fermi level. Moments or a larger reconstruction could open a gap and lower the energy.", "HSE06 was run on a mesh that is coarse for a slab with no gap, so its band edges are less sure.", "Another cut of this face gives 2.56 J/m², as the mean of its two sides.", "Another cut of this face gives 2.45 J/m², as the mean of its two sides.", "The remaining notes are on the crystal's structure and ground state.", "The crystal lies 21 meV per atom above another structure of this formula, one from the Materials Project in space group I4/mmm."]}, "run_times": {"this_property": ["The learned potential PET-OMat, first guess at the structure, which DFT may not use (9 atoms): 11 s on 4 vCPUs (Intel Xeon).", "The learned potential PET-OMat, screening and relaxations of candidate slabs, 3 runs (at most 128 atoms): from 44 s (1 face) to 2.4 min (14 faces) on 16 vCPUs, summing to 4.0 min.", "r²SCAN relaxation in a fixed cell, 21 runs (cell with vacuum): from 18 s (18 atoms, 36 k-points, 5 steps) to 27 min (108 atoms, 25 k-points, 5 steps) on 16 vCPUs, summing to 2.0 h.", "r²SCAN single point, 29 runs: from 11 s (36 atoms, 15 k-points, cell with vacuum) to 25 min (108 atoms, 56 k-points, cell with vacuum) on 16 vCPUs, summing to 1.9 h.", "r²SCAN single point, 9 runs: from 20 s (9 atoms, 315 k-points) to 4.2 min (9 atoms, 2,080 k-points) on 4 vCPUs, summing to 11 min.", "r²SCAN single point with band energies (27 atoms, 169 k-points, bands at 34 k-points, cell with vacuum): 57 s on 16 vCPUs (AMD EPYC).", "r²SCAN single point with band energies, 2 runs (9 atoms, bands at 1 k-point): 6 s (245 k-points) and 7 s (180 k-points) on 4 vCPUs (AMD EPYC).", "HSE06 single point with band energies (9 atoms, 180 k-points, bands at 2 k-points): 22 s on 16 vCPUs (AMD EPYC).", "HSE06 single point, 7 runs (cell with vacuum): from 72 s (18 atoms, 25 k-points) to 54 min (72 atoms, 9 k-points) on 16 vCPUs (AMD EPYC), summing to 2.6 h.", "HSE06 single point, with its SCF unconverged, 2 runs (cell with vacuum): 7.2 min (72 atoms, 9 k-points) and 13 min (54 atoms, 10 k-points) on 16 vCPUs (AMD EPYC).", "Together these used 111 vCPU-hours.", "These runs were for 7 cuts of its faces together."]}}